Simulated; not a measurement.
{"material": "Fm-3m TiC(100) on Pmn2₁ WTe₂(001)", "family": "joints between two conductors", "design": {"substrate": "WTe2", "film": "TiC", "fit": 1}, "method": "One abrupt interface between two stoichiometric slabs in vacuum, at 0 K, with the film strained to the substrate. Indices are on the axes of each space group's standard setting. Each crystal was relaxed beforehand in r²SCAN+rVV10 in VASP. The learned potential PET-MAD ranked its faces and endings, and with D3 chose the arrangement, and but for magnetic metals and some other magnets set the film's thinning and inner displacements and each slab's far face, which DFT holds as they are. r²SCAN+rVV10 in our DFT code (PAW, 480 eV, dipole correction) relaxed up to 6 Å on each side of the interface, and the same atoms of each slab alone, for up to three pairs of endings. The values are those of the pair with the highest work of separation less the cost of its two cuts, which is the potential's less what the bare slabs gain in DFT.", "check_against_measurements": {"summary": "The works were compared with published values for 30 pairs. The 6 pairs of solid elements, whose values rest on estimated surface energies, were 0.27 J/m² off (root mean square), but the 24 of a metal on a carbide, nitride or boride, mostly measured as liquid drops and then raised by 28% (the median by which the solid metals' calculated surface energies exceed their liquids' measured surface tensions), were 1.3 J/m² too high on average, and their differences hardly beat predicting none (1.15 against 1.26 J/m²). The work functions of 41 faces, nearly all of elements, were 0.31 eV off, and 0.11 eV too low on average. Works between other compounds, and the distance, are unchecked. About a fifth of the library was added after this comparison: most of its magnets, ordered alloys and semimetals, every crystal of over 24 atoms, and those with Pr, Nd or a noble gas.", "properties": {"work of separation": {"bar": "missed, with an error in a change of 1.18 J/m², against a bar of 0.45 and 1.44 for predicting no change", "least_change_taken_as_resolved": "1.45 J/m²"}, "contact potential": {"bar": "missed, with an error in a change of 0.41 eV, against a bar of 0.30 and 0.82 for predicting no change", "least_change_taken_as_resolved": "0.45 eV"}}}, "warnings": ["Nothing tests how far the two crystals would react in time, or whether this interface could be grown. Other faces, endings or oxygen contents can give very different values."], "caution": "Some of these results are doubtful; see the notes after them.", "substrate": {"formula": "WTe2", "space_group": "Pmn2_1", "lattice_lengths_A": [3.497, 6.279, 14.387], "face": "(001)", "cells_in_the_ending": 1, "outer_planes_before_relaxing": "Te, Te at 0.6 Å, W₂ at 2.1 Å", "on_the_relaxed_bare_face": "each element's outermost atom lies at a depth of 0.0 Å for Te and 2.0 Å for W", "bare_work_function_eV": 4.67}, "film": {"formula": "TiC", "space_group": "Fm-3m", "lattice_lengths_A": [4.326, 4.326, 4.326], "face": "(100)", "cells_in_the_ending": 1, "outer_planes_before_relaxing": "TiC, TiC at 2.2 Å", "on_the_relaxed_bare_face": "each element's outermost atom lies at a depth of 0.0 Å for C and 0.1 Å for Ti", "note": "The lattice lengths are the unstrained crystal's, and the bare levels the strained film's.", "bare_work_function_eV": 4.58}, "fit": "12 cells of TiC(100) on 5 of WTe₂(001), with [01-2] along [2-10], in 109.8 Å² and 204 atoms; the film is strained by +0.8% and −2.9% in the plane and +0.7% along its normal", "values": {"work_of_separation_J_per_m2": 0.54, "shortest_distance_across_A": 2.95, "contact_potential_eV": -0.1}, "standard_errors": {}, "definitions": {"work_of_separation_J_per_m2": "The energy to part the interface into two relaxed slabs, with the film still strained.", "shortest_distance_across_A": "The shortest distance between an atom of the substrate and one of the film.", "contact_potential_eV": "The film's work function less the substrate's, on the bare faces that join."}, "search": ["the learned potential PET-MAD, with D3's dispersion, relaxed 32 placings, and has a work of separation of 0.84 J/m² for this one", "WTe₂ ends, before relaxing and in one cell of its face, in Te, Te at 0.6 Å, W₂ at 2.1 Å", "TiC ends, before relaxing and in one cell of its face, in TiC, TiC at 2.2 Å"], "other_endings": [], "bonding": "shortest distance across 2.95 Å (Ti–Te, the film's atom first); contacts within 1.17 times their covalent radii and 0.7 Å of both atoms' shortest: Ti–Te 6.4 per nm² at 2.95–3.48 Å", "structure": {"cell_A": [[-6.993, 6.279, 0.0], [-10.49, -6.279, 0.0], [0.0, 0.0, 38.4]], "symbols": "Te Te W W Te Te Te Te W W Te Te Te Te W W Te Te Te Te W W Te Te Te Te W W Te Te Te Te W W Te Te Te Te W W Te Te Te Te W W Te Te Te Te W W Te Te Te Te W W Te Te Ti C Ti C Ti C Ti C Ti C Ti C Ti C Ti C Ti C Ti C Ti C Ti C Ti C Ti C Ti C Ti C Ti C Ti C Ti C Ti C Ti C Ti C Ti C Ti C Ti C Ti C Ti C Ti C Ti C Ti C Ti C Ti C Ti C Ti C Ti C Ti C Ti C Ti C Ti C Ti C Ti C Ti C Ti C Ti C Ti C Ti C Ti C Ti C Ti C Ti C Ti C Ti C Ti C Ti C Ti C Ti C Ti C Ti C Ti C Ti C Ti C Ti C Ti C Ti C Ti C Ti C Ti C Ti C Ti C Ti C Ti C Ti C", "substrate_atoms": 60, "positions_from_the_learned_potential_A": [[-12.23, 1.88, 6.75], [-6.99, -1.29, 7.36], [-6.99, -3.77, 8.73], [-12.24, 0.27, 8.94], [-5.25, -2.22, 10.3], [-13.99, 0.9, 10.92], [-6.96, -2.83, 13.92], [-12.23, 0.28, 14.59], [-12.33, 2.76, 15.96], [-6.97, -1.19, 16.09], [-14.0, 1.24, 17.6], [-5.23, -1.82, 18.06], [-8.73, 1.88, 6.75], [-3.49, -1.29, 7.36], [-10.48, 2.51, 8.73], [-8.74, 0.27, 8.94], [-8.75, 4.06, 10.3], [-10.49, 0.9, 10.92], [-10.49, 3.37, 14.01], [-8.67, 0.34, 14.5], [-8.61, 2.81, 15.9], [-3.59, -1.21, 16.07], [-10.41, 1.28, 17.43], [-8.71, 4.49, 17.95], [-5.24, 1.88, 6.75], [-6.99, 4.99, 7.36], [-6.99, 2.51, 8.73], [-5.25, 0.27, 8.94], [-5.25, 4.06, 10.3], [-6.99, 0.9, 10.92], [-6.95, 3.5, 13.92], [-5.25, 0.31, 14.49], [-5.25, 2.76, 15.91], [-6.83, 5.1, 16.1], [-6.99, 1.29, 17.55], [-5.17, 4.34, 18.08], [-12.23, -4.4, 6.75], [-13.98, -1.29, 7.36], [-3.49, 2.51, 8.73], [-1.75, 0.27, 8.94], [-12.24, -2.22, 10.3], [-3.5, 0.9, 10.92], [-13.99, -2.85, 13.94], [-1.74, 0.29, 14.6], [-12.31, -3.48, 15.93], [-14.09, -1.19, 16.07], [-3.49, 1.22, 17.52], [-12.21, -1.74, 17.95], [-8.73, -4.4, 6.75], [-10.49, -1.29, 7.36], [-10.48, -3.77, 8.73], [-15.74, 0.27, 8.94], [-8.75, -2.22, 10.3], [-10.49, -5.38, 10.92], [-10.47, -2.88, 14.01], [-15.7, 0.33, 14.47], [-8.62, -3.51, 15.91], [-10.34, -1.2, 16.08], [-10.45, -4.96, 17.47], [-8.67, -1.9, 18.04], [-7.89, -0.29, 31.54], [-5.85, -0.81, 31.65], [-5.85, -0.81, 29.44], [-7.89, -0.29, 29.46], [-7.89, -0.29, 27.28], [-5.85, -0.81, 27.29], [-5.85, -0.81, 25.12], [-7.89, -0.29, 25.11], [-7.89, -0.28, 22.96], [-5.85, -0.81, 22.94], [-5.84, -0.81, 20.86], [-7.88, -0.29, 20.78], [-10.51, -1.86, 31.54], [-8.47, -2.38, 31.65], [-8.47, -2.38, 29.44], [-10.51, -1.86, 29.46], [-10.51, -1.86, 27.28], [-8.47, -2.38, 27.29], [-8.47, -2.38, 25.12], [-10.51, -1.86, 25.12], [-10.52, -1.86, 22.96], [-8.48, -2.38, 22.95], [-8.48, -2.39, 20.85], [-10.51, -1.86, 20.8], [-11.97, 0.76, 31.54], [-9.93, 0.24, 31.65], [-9.93, 0.24, 29.44], [-11.97, 0.76, 29.46], [-11.97, 0.76, 27.28], [-9.93, 0.24, 27.29], [-9.93, 0.24, 25.12], [-11.97, 0.76, 25.11], [-11.98, 0.76, 22.96], [-9.93, 0.24, 22.93], [-9.93, 0.25, 20.84], [-11.97, 0.76, 20.77], [-6.43, -2.9, 31.54], [-11.39, 2.85, 31.65], [-11.39, 2.85, 29.44], [-6.43, -2.9, 29.46], [-6.43, -2.9, 27.28], [-11.39, 2.85, 27.29], [-11.39, 2.85, 25.12], [-6.43, -2.9, 25.12], [-6.44, -2.91, 22.96], [-11.39, 2.85, 22.94], [-11.39, 2.85, 20.86], [-6.45, -2.92, 20.81], [-13.13, -3.43, 31.54], [-11.1, -3.95, 31.65], [-11.1, -3.95, 29.44], [-13.14, -3.43, 29.46], [-13.13, -3.43, 27.28], [-11.09, -3.95, 27.29], [-11.1, -3.95, 25.12], [-13.14, -3.43, 25.11], [-13.14, -3.43, 22.95], [-11.1, -3.95, 22.93], [-11.09, -3.96, 20.83], [-13.15, -3.42, 20.77], [-14.59, -0.81, 31.54], [-12.55, -1.33, 31.65], [-12.55, -1.33, 29.44], [-14.59, -0.81, 29.46], [-14.59, -0.81, 27.28], [-12.55, -1.33, 27.29], [-12.55, -1.33, 25.12], [-14.59, -0.81, 25.11], [-14.59, -0.8, 22.96], [-12.55, -1.34, 22.94], [-12.55, -1.34, 20.83], [-14.58, -0.8, 20.8], [-9.06, -4.47, 31.54], [-14.01, 1.28, 31.65], [-14.01, 1.28, 29.44], [-9.06, -4.47, 29.46], [-9.06, -4.47, 27.28], [-14.01, 1.28, 27.29], [-14.01, 1.28, 25.12], [-9.06, -4.47, 25.11], [-9.05, -4.47, 22.96], [-14.01, 1.28, 22.94], [-14.01, 1.28, 20.8], [-9.05, -4.47, 20.79], [-5.27, 1.28, 31.54], [-3.23, 0.76, 31.65], [-3.23, 0.76, 29.44], [-5.27, 1.28, 29.46], [-5.27, 1.28, 27.28], [-3.23, 0.76, 27.29], [-3.23, 0.76, 25.11], [-5.27, 1.28, 25.11], [-5.27, 1.29, 22.95], [-3.23, 0.76, 22.93], [-3.23, 0.77, 20.81], [-5.27, 1.28, 20.77], [-6.72, 3.9, 31.54], [-4.68, 3.38, 31.65], [-4.69, 3.38, 29.44], [-6.72, 3.9, 29.46], [-6.72, 3.9, 27.28], [-4.68, 3.38, 27.29], [-4.69, 3.38, 25.12], [-6.72, 3.9, 25.12], [-6.73, 3.89, 22.96], [-4.69, 3.38, 22.94], [-4.7, 3.38, 20.84], [-6.74, 3.89, 20.81], [-1.19, 0.24, 31.54], [-16.63, -0.29, 31.65], [-16.63, -0.29, 29.44], [-1.19, 0.24, 29.46], [-1.19, 0.24, 27.28], [-16.63, -0.29, 27.29], [-16.63, -0.29, 25.12], [-1.19, 0.24, 25.11], [-1.2, 0.24, 22.96], [-16.63, -0.29, 22.94], [-16.63, -0.28, 20.87], [-1.19, 0.24, 20.77], [-9.35, 2.33, 31.54], [-7.31, 1.81, 31.65], [-7.31, 1.81, 29.44], [-9.35, 2.33, 29.46], [-9.35, 2.33, 27.28], [-7.31, 1.81, 27.29], [-7.31, 1.81, 25.11], [-9.35, 2.33, 25.11], [-9.34, 2.33, 22.96], [-7.31, 1.8, 22.93], [-7.31, 1.8, 20.8], [-9.35, 2.33, 20.78], [-3.81, -1.33, 31.54], [-8.76, 4.42, 31.65], [-8.76, 4.42, 29.44], [-3.81, -1.33, 29.46], [-3.81, -1.33, 27.28], [-8.76, 4.42, 27.29], [-8.76, 4.42, 25.12], [-3.81, -1.33, 25.12], [-3.8, -1.33, 22.96], [-8.76, 4.42, 22.95], [-8.77, 4.42, 20.84], [-3.79, -1.33, 20.82]], "relaxed_positions_A": [[-12.23, 1.88, 6.75], [-6.99, -1.29, 7.36], [-6.99, -3.77, 8.73], [-12.24, 0.27, 8.94], [-5.25, -2.22, 10.3], [-13.99, 0.9, 10.92], [-7.01, -2.69, 13.95], [-12.26, 0.5, 14.57], [-12.29, 2.98, 15.94], [-7.01, -1.06, 16.12], [-14.01, 1.41, 17.52], [-5.27, -1.62, 18.08], [-8.73, 1.88, 6.75], [-3.49, -1.29, 7.36], [-10.48, 2.51, 8.73], [-8.74, 0.27, 8.94], [-8.75, 4.06, 10.3], [-10.49, 0.9, 10.92], [-10.53, 3.6, 13.96], [-8.77, 0.5, 14.56], [-8.78, 2.97, 15.92], [-3.51, -1.05, 16.13], [-10.5, 1.42, 17.5], [-8.76, 4.59, 18.07], [-5.24, 1.88, 6.75], [-6.99, 4.99, 7.36], [-6.99, 2.51, 8.73], [-5.25, 0.27, 8.94], [-5.25, 4.06, 10.3], [-6.99, 0.9, 10.92], [-7.01, 3.61, 13.96], [-5.27, 0.5, 14.56], [-5.27, 2.97, 15.92], [-6.98, 5.21, 16.15], [-7.03, 1.43, 17.51], [-5.23, 4.58, 18.09], [-12.23, -4.4, 6.75], [-13.98, -1.29, 7.36], [-3.49, 2.51, 8.73], [-1.75, 0.27, 8.94], [-12.24, -2.22, 10.3], [-3.5, 0.9, 10.92], [-14.01, -2.69, 13.95], [-1.76, 0.49, 14.58], [-12.27, -3.3, 15.93], [-14.0, -1.05, 16.12], [-3.5, 1.4, 17.51], [-12.27, -1.64, 18.07], [-8.73, -4.4, 6.75], [-10.49, -1.29, 7.36], [-10.48, -3.77, 8.73], [-15.74, 0.27, 8.94], [-8.75, -2.22, 10.3], [-10.49, -5.38, 10.92], [-10.52, -2.67, 13.96], [-15.76, 0.49, 14.56], [-8.76, -3.31, 15.91], [-10.5, -1.06, 16.14], [-10.51, -4.84, 17.5], [-8.74, -1.72, 18.07], [-7.82, -0.19, 31.73], [-5.78, -0.71, 31.83], [-5.79, -0.71, 29.63], [-7.82, -0.19, 29.65], [-7.82, -0.19, 27.47], [-5.78, -0.71, 27.48], [-5.78, -0.71, 25.31], [-7.82, -0.19, 25.3], [-7.82, -0.19, 23.15], [-5.78, -0.71, 23.12], [-5.77, -0.72, 21.02], [-7.82, -0.18, 20.94], [-10.45, -1.76, 31.73], [-8.41, -2.28, 31.83], [-8.41, -2.28, 29.63], [-10.45, -1.76, 29.65], [-10.45, -1.76, 27.47], [-8.41, -2.28, 27.48], [-8.41, -2.28, 25.31], [-10.45, -1.76, 25.3], [-10.45, -1.76, 23.15], [-8.41, -2.28, 23.13], [-8.41, -2.27, 21.01], [-10.45, -1.75, 20.95], [-11.9, 0.86, 31.73], [-9.86, 0.33, 31.83], [-9.86, 0.34, 29.63], [-11.9, 0.86, 29.65], [-11.9, 0.86, 27.47], [-9.86, 0.33, 27.48], [-9.86, 0.34, 25.31], [-11.9, 0.86, 25.3], [-11.91, 0.86, 23.15], [-9.86, 0.34, 23.12], [-9.86, 0.35, 21.04], [-11.9, 0.86, 20.94], [-6.37, -2.81, 31.73], [-11.32, 2.95, 31.83], [-11.32, 2.95, 29.63], [-6.37, -2.81, 29.65], [-6.37, -2.8, 27.47], [-11.32, 2.95, 27.48], [-11.32, 2.95, 25.31], [-6.37, -2.8, 25.3], [-6.37, -2.81, 23.15], [-11.32, 2.95, 23.12], [-11.32, 2.94, 21.04], [-6.37, -2.81, 20.95], [-13.07, -3.33, 31.73], [-11.03, -3.85, 31.83], [-11.03, -3.85, 29.63], [-13.07, -3.33, 29.65], [-13.07, -3.33, 27.47], [-11.03, -3.85, 27.48], [-11.03, -3.85, 25.31], [-13.07, -3.33, 25.3], [-13.07, -3.33, 23.15], [-11.03, -3.85, 23.12], [-11.02, -3.86, 21.02], [-13.07, -3.33, 20.94], [-14.53, -0.71, 31.73], [-12.49, -1.23, 31.83], [-12.49, -1.23, 29.63], [-14.53, -0.71, 29.65], [-14.53, -0.71, 27.47], [-12.49, -1.24, 27.48], [-12.48, -1.24, 25.31], [-14.53, -0.71, 25.3], [-14.52, -0.71, 23.15], [-12.48, -1.23, 23.13], [-12.48, -1.24, 21.01], [-14.52, -0.7, 20.95], [-8.99, -4.38, 31.73], [-13.94, 1.38, 31.83], [-13.94, 1.38, 29.63], [-8.99, -4.38, 29.65], [-8.99, -4.37, 27.47], [-13.94, 1.38, 27.48], [-13.94, 1.38, 25.31], [-8.99, -4.37, 25.3], [-8.98, -4.37, 23.15], [-13.94, 1.38, 23.12], [-13.94, 1.39, 20.99], [-8.99, -4.38, 20.94], [-5.2, 1.38, 31.73], [-3.16, 0.86, 31.83], [-3.16, 0.86, 29.63], [-5.2, 1.38, 29.65], [-5.2, 1.38, 27.47], [-3.16, 0.86, 27.48], [-3.16, 0.86, 25.31], [-5.2, 1.38, 25.29], [-5.2, 1.38, 23.15], [-3.16, 0.86, 23.12], [-3.16, 0.88, 21.01], [-5.2, 1.38, 20.93], [-6.66, 4.0, 31.73], [-4.62, 3.47, 31.83], [-4.62, 3.48, 29.63], [-6.66, 4.0, 29.65], [-6.66, 4.0, 27.47], [-4.62, 3.47, 27.48], [-4.62, 3.48, 25.31], [-6.66, 4.0, 25.3], [-6.66, 3.99, 23.15], [-4.62, 3.48, 23.12], [-4.62, 3.48, 21.02], [-6.66, 4.0, 20.95], [-1.12, 0.33, 31.73], [-16.57, -0.19, 31.83], [-16.57, -0.19, 29.63], [-1.12, 0.33, 29.65], [-1.12, 0.34, 27.47], [-16.56, -0.19, 27.48], [-16.56, -0.19, 25.31], [-1.12, 0.34, 25.3], [-1.12, 0.34, 23.15], [-16.56, -0.19, 23.12], [-16.56, -0.18, 21.05], [-1.12, 0.34, 20.94], [-9.28, 2.43, 31.73], [-7.24, 1.9, 31.83], [-7.24, 1.91, 29.63], [-9.28, 2.43, 29.65], [-9.28, 2.43, 27.47], [-7.24, 1.9, 27.48], [-7.24, 1.9, 25.31], [-9.28, 2.43, 25.3], [-9.28, 2.43, 23.15], [-7.24, 1.9, 23.12], [-7.24, 1.9, 20.99], [-9.28, 2.42, 20.94], [-3.74, -1.24, 31.73], [-8.7, 4.52, 31.83], [-8.7, 4.52, 29.63], [-3.75, -1.24, 29.65], [-3.74, -1.23, 27.47], [-8.7, 4.52, 27.48], [-8.7, 4.52, 25.31], [-3.74, -1.23, 25.3], [-3.74, -1.23, 23.15], [-8.7, 4.52, 23.13], [-8.7, 4.52, 21.01], [-3.74, -1.23, 20.95]], "largest_force_eV_per_A": 0.05}, "notes_on_the_results": {"warnings": ["WTe₂ has few states at its Fermi level, which its faces, strain or doping can therefore move, and it's calculated without spin–orbit coupling."]}, "run_times": ["structure search with the learned potential PET-MAD and D3 (204 atoms): 225 s on 16 vCPUs (AMD EPYC).", "r²SCAN+rVV10 relaxation of a slab in our DFT code, 3 runs (60 to 204 atoms): 124 to 1,782 s each on 16 vCPUs (AMD EPYC, Intel Xeon).", "r²SCAN+rVV10 single point of a slab in our DFT code (204 atoms): 338 s on 60 vCPUs (AMD EPYC).", "r²SCAN+rVV10 single point of a slab in our DFT code, 2 runs (60 to 144 atoms): 134 to 372 s each on 16 vCPUs (Intel Xeon)."]}